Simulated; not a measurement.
{"formula": "Ga4SnO8", "space_group": "C2/m", "property": "band gap", "method": {"name": "HSE06, without phonons or spin–orbit coupling, but for the values that name the coupling", "program": "dft"}, "notes": ["HSE06's band edges were sought on its k-mesh, at points where the ground state's bands lie at or near their edges, and where its own levels pointed to a narrower gap. So a place that symmetry doesn't fix is usually taken from those bands, and is only rough.", "The change that spin–orbit coupling makes to the gap is from HSE06 made self-consistent with it.", "Coordinates of k are in the reciprocal axes of the conventional cell."], "values": {"band_gap_eV": 4.04, "gap_type": "indirect", "valence_top_at": "near k = (0.45, 0, −0.2)", "conduction_bottom_at": "Γ", "least_direct_gap_eV": 4.08, "least_direct_gap_at": "Γ", "band_gap_with_spin_orbit_eV": 4.05, "least_direct_gap_with_spin_orbit_eV": 4.08}, "structure": {"cell": {"a": 12.133, "b": 3.093, "c": 9.591, "beta": 123.43}, "sites": [["Ga", "4i", 0.2395, 0, 0.6335], ["Ga", "4i", 0.4649, 0, 0.2932], ["Sn", "2a", 0, 0, 0], ["O", "4i", 0.1037, 0, 0.6827], ["O", "4i", 0.172, 0, 0.2278], ["O", "4i", 0.3543, 0, 0.54], ["O", "4i", 0.4372, 0, 0.0835]], "relaxed_in": "r²SCAN", "starting_structure": "a calculated one from the Open Quantum Materials Database"}, "ground_state": {"method": "r²SCAN", "program": "dft", "energy_above_hull_meV_per_atom": 10, "band_gap_eV": 2.9, "band_gap_with_spin_orbit_eV": 2.91, "magnetic_order": "none"}, "notes_on_the_results": {"notes": ["At their nearest, the two edges' k-points lie 0.24 Å⁻¹ apart."], "on_the_method": {"known_error": "In our tests on crystals other than halides to which it gave 4 to 6 eV, HSE06 missed 14 measured band gaps by 0.4 eV on average, nearly always too narrow, and 28 edges of absorption by as much, either way."}}, "run_times": {"this_property": ["HSE06 single point with band energies, 2 runs (13 atoms): 21 s (36 k-points, bands at 1 k-point) and 49 s (81 k-points, bands at 2 k-points) on 16 vCPUs (AMD EPYC).", "HSE06+SOC single point with band energies (13 atoms, 36 k-points, bands at 1 k-point): 2.1 min on 16 vCPUs (AMD EPYC).", "Together these used 53 vCPU-minutes."]}}